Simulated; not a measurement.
{"formula": "CaPdGeO5", "space_group": "C2/c", "property": "spin–orbit splittings at the band edges", "method": {"name": "r²SCAN with spin–orbit coupling", "program": "dft", "known_error": "In our tests on 11 semiconductors with no atom heavier than tellurium, r²SCAN's split-off energies were typically 5% under the measured ones (in Carrier and Wei, arXiv:cond-mat/0403409), while its gaps are usually too narrow, and its spin splittings have had only one test against measurement (Sakano et al., arXiv:1205.3005)."}, "notes": ["The bands, and so the gap, were made self-consistent with spin–orbit coupling, with no atom moved.", "The crystal has an inversion, which with time reversal keeps every level twofold, so no band's spins are split.", "Coordinates of k are in the reciprocal axes of the conventional cell."], "caution": "The crystal's structure or ground state is in some doubt; see the notes after the results.", "structure": {"cell": {"a": 6.626, "b": 8.957, "c": 7.149, "beta": 114.72}, "sites": [["Ca", "4e", 0, 0.3366, 0.25], ["Pd", "4a", 0, 0, 0], ["Ge", "4e", 0, 0.6893, 0.25], ["O", "4e", 0, 0.0889, 0.25], ["O", "8f", 0.1143, 0.2048, 0.6117], ["O", "8f", 0.1849, 0.4368, 0.9321]], "relaxed_in": "r²SCAN", "starting_structure": "a calculated one from the Alexandria database"}, "values": {"r²SCAN_gap_without_the_coupling_eV": 0.44, "r²SCAN_gap_with_the_coupling_eV": 0.45, "valence_top_at": "near k = (0.01, 0.44, 0)", "conduction_bottom_at": "zone-boundary point k = (0, 1, 0)", "valence_spin_splitting_meV": 0, "valence_spin_splitting_coefficient_α_eV_Å": 0, "conduction_spin_splitting_meV": 0, "conduction_spin_splitting_coefficient_α_eV_Å": 0}, "ground_state": {"method": "r²SCAN", "program": "dft", "energy_above_hull_meV_per_atom": 36, "magnetic_order": "none"}, "notes_on_the_results": {"notes": ["Without the coupling, neither edge is a threefold level that lies clear of the other bands, so no split-off energy is given.", "The remaining notes are on the crystal's structure and ground state.", "In r²SCAN, a gap as narrow as this crystal's is often half the real one, or less."]}, "run_times": {"this_property": ["r²SCAN+SOC single point with band energies (16 atoms, 84 k-points, with a search for the band edges over many further k-points): 38 s on 16 vCPUs (AMD EPYC)."]}}